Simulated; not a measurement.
{"series": "The ions of ZrMeClₙ, in the gas", "what_changes": "the number of Cl ligands, n", "about": "These values are gathered from the members' own records, and the series may have further members that aren't given here. A pair of members is compared in the methods that have both. The methods disagree on it if two put it in opposite orders, each by more than any stated margin, and it's otherwise too close to tell if one is within that margin. Signs are counted likewise. A percentage is null where the mean size is within the margin. Agreement between methods doesn't show that they're right.", "quantities": [{"quantity": "the vertical ionisation energy, in eV", "methods_and_checks": ["Single points in PySCF, in a triple-zeta basis with diffuse functions (quadruple zeta for CCSD(T)), on ωB97X-D3(BJ) structures, with a shared spin–orbit shift and, unless the value is vertical, zero-point energy. A member may never have been made. The check that follows covers only the members that are marked as within it. On 24 measured vertical ionisation energies of transition metals' compounds (d⁰ and d¹⁰ halides and oxides, metallocenes and two carbonyls), ωB97M-V is off by a mean of 0.22 eV (2.3%), which passes the limit of 5% that was set beforehand, as do its trends."], "members": [{"member": "ZrMe", "note": "The methods disagree on the spin of ZrMe: the quartet is lower in PBE0-D3(BJ) and r²SCAN-D4, by up to 0.15 eV. The relaxed ZrMe is taken as the doublet in every method. In the reference determinant of CCSD(T), ZrMe is a mixture of spins (⟨S²⟩ is 1.03, against 0.75 for a pure doublet), which makes CCSD(T) and B2GP-PLYP-D3(BJ) less sure.", "ωB97M-V": 6.22, "PBE0-D3(BJ)": 6.1, "r²SCAN-D4": 6.16, "B2GP-PLYP-D3(BJ)": 6.1, "CCSD(T)": 6.29}, {"member": "ZrMeCl", "note": "The lowest state of ZrMeCl⁺ at the neutral's structure differs from the neutral's by more than one electron's orbital, so a spectrum's first strong band may be another's. The singlet of ZrMeCl lies too close to its triplet to be sure of its spin.", "ωB97M-V": 6.83, "PBE0-D3(BJ)": 6.92, "r²SCAN-D4": 6.93, "B2GP-PLYP-D3(BJ)": 6.88, "CCSD(T)": 6.92}, {"member": "ZrMeCl2", "ωB97M-V": 7.63, "PBE0-D3(BJ)": 7.61, "r²SCAN-D4": 7.57, "B2GP-PLYP-D3(BJ)": 7.62, "CCSD(T)": 7.67}, {"member": "ZrMeCl3", "ωB97M-V": 10.62, "PBE0-D3(BJ)": 10.43, "r²SCAN-D4": 10.25, "B2GP-PLYP-D3(BJ)": 10.48, "CCSD(T)": 10.57}], "agreement": {"margin": 0.05, "all methods": {"on_each_member's_sign": {"agree": 4, "disagree": 0}, "on_each_pair's_order": {"agree": 6, "disagree": 0}}, "PBE0-D3(BJ) against ωB97M-V": {"on_each_member's_sign": {"agree": 4, "disagree": 0}, "on_each_pair's_order": {"agree": 6, "disagree": 0}, "mean_difference": -0.06, "mean_absolute_difference_as_percent_of_the_mean_size": 1.3, "mean_absolute_difference_in_changes_between_members_as_percent_of_their_mean_size": 6.7}, "r²SCAN-D4 against ωB97M-V": {"on_each_member's_sign": {"agree": 4, "disagree": 0}, "on_each_pair's_order": {"agree": 6, "disagree": 0}, "mean_difference": -0.0975, "mean_absolute_difference_as_percent_of_the_mean_size": 1.9, "mean_absolute_difference_in_changes_between_members_as_percent_of_their_mean_size": 10.1}, "B2GP-PLYP-D3(BJ) against ωB97M-V": {"on_each_member's_sign": {"agree": 4, "disagree": 0}, "on_each_pair's_order": {"agree": 6, "disagree": 0}, "mean_difference": -0.055, "mean_absolute_difference_as_percent_of_the_mean_size": 1.0, "mean_absolute_difference_in_changes_between_members_as_percent_of_their_mean_size": 4.9}, "CCSD(T) against ωB97M-V": {"on_each_member's_sign": {"agree": 4, "disagree": 0}, "on_each_pair's_order": {"agree": 6, "disagree": 0}, "mean_difference": 0.0375, "mean_absolute_difference_as_percent_of_the_mean_size": 0.8, "mean_absolute_difference_in_changes_between_members_as_percent_of_their_mean_size": 3.2}}}, {"quantity": "the adiabatic ionisation energy, in eV", "methods_and_checks": ["Single points in PySCF, in a triple-zeta basis with diffuse functions (quadruple zeta for CCSD(T)), on ωB97X-D3(BJ) structures, with a shared spin–orbit shift and, unless the value is vertical, zero-point energy. A member may never have been made. Each ion has the lowest form that any start reached. Other isomers weren't searched for, and may lie lower. The check that follows covers only the members that are marked as within it. On 23 measured adiabatic ionisation energies of transition metals' compounds (small oxides, carbonyls, Cp compounds and three monofluorides), ωB97M-V is off by a mean of 0.22 eV (2.9%), which passes the limit of 5% that was set beforehand, as do its trends."], "members": [{"member": "ZrMe", "note": "The methods disagree on the spin of ZrMe: the quartet is lower in PBE0-D3(BJ) and r²SCAN-D4, by up to 0.15 eV. The relaxed ZrMe is taken as the doublet in every method. In the reference determinant of CCSD(T), ZrMe is a mixture of spins (⟨S²⟩ is 1.03, against 0.75 for a pure doublet), which makes CCSD(T) and B2GP-PLYP-D3(BJ) less sure.", "ωB97M-V": 6.2, "PBE0-D3(BJ)": 6.08, "r²SCAN-D4": 6.14, "B2GP-PLYP-D3(BJ)": 6.08, "CCSD(T)": 6.28}, {"member": "ZrMeCl", "note": "The singlet of ZrMeCl lies too close to its triplet to be sure of its spin.", "ωB97M-V": 6.62, "PBE0-D3(BJ)": 6.66, "r²SCAN-D4": 6.65, "B2GP-PLYP-D3(BJ)": 6.62, "CCSD(T)": 6.66}, {"member": "ZrMeCl2", "ωB97M-V": 7.32, "PBE0-D3(BJ)": 7.25, "r²SCAN-D4": 7.22, "B2GP-PLYP-D3(BJ)": 7.28, "CCSD(T)": 7.34}, {"member": "ZrMeCl3", "ωB97M-V": 9.66, "PBE0-D3(BJ)": 9.52, "r²SCAN-D4": 9.41, "B2GP-PLYP-D3(BJ)": 9.56, "CCSD(T)": 9.64}], "agreement": {"margin": 0.05, "all methods": {"on_each_member's_sign": {"agree": 4, "disagree": 0}, "on_each_pair's_order": {"agree": 6, "disagree": 0}}, "PBE0-D3(BJ) against ωB97M-V": {"on_each_member's_sign": {"agree": 4, "disagree": 0}, "on_each_pair's_order": {"agree": 6, "disagree": 0}, "mean_difference": -0.0725, "mean_absolute_difference_as_percent_of_the_mean_size": 1.2, "mean_absolute_difference_in_changes_between_members_as_percent_of_their_mean_size": 5.3}, "r²SCAN-D4 against ωB97M-V": {"on_each_member's_sign": {"agree": 4, "disagree": 0}, "on_each_pair's_order": {"agree": 6, "disagree": 0}, "mean_difference": -0.095, "mean_absolute_difference_as_percent_of_the_mean_size": 1.5, "mean_absolute_difference_in_changes_between_members_as_percent_of_their_mean_size": 7.9}, "B2GP-PLYP-D3(BJ) against ωB97M-V": {"on_each_member's_sign": {"agree": 4, "disagree": 0}, "on_each_pair's_order": {"agree": 6, "disagree": 0}, "mean_difference": -0.065, "mean_absolute_difference_as_percent_of_the_mean_size": 0.9, "mean_absolute_difference_in_changes_between_members_as_percent_of_their_mean_size": 3.8}, "CCSD(T) against ωB97M-V": {"on_each_member's_sign": {"agree": 4, "disagree": 0}, "on_each_pair's_order": {"agree": 6, "disagree": 0}, "mean_difference": 0.03, "mean_absolute_difference_as_percent_of_the_mean_size": 0.5, "mean_absolute_difference_in_changes_between_members_as_percent_of_their_mean_size": 2.9}}}, {"quantity": "the adiabatic electron affinity, in eV", "methods_and_checks": ["Single points in PySCF, in a triple-zeta basis with diffuse functions (quadruple zeta for CCSD(T)), on ωB97X-D3(BJ) structures, with a shared spin–orbit shift and, unless the value is vertical, zero-point energy. A member may never have been made. Each ion has the lowest form that any start reached. Other isomers weren't searched for, and may lie lower. The check that follows covers only the members that are marked as within it. On 36 measured adiabatic electron affinities of transition metals' compounds (mostly oxides and carbonyls, with only two halides), ωB97M-V is off by a mean of 0.20 eV (9.8%), which passes the limit of 12% that was set beforehand, as do its trends."], "members": [{"member": "ZrMe", "note": "The methods disagree on the spin of ZrMe: the quartet is lower in PBE0-D3(BJ) and r²SCAN-D4, by up to 0.15 eV. The relaxed ZrMe is taken as the doublet in every method. In the reference determinant of CCSD(T), ZrMe is a mixture of spins (⟨S²⟩ is 1.03, against 0.75 for a pure doublet), which makes CCSD(T) and B2GP-PLYP-D3(BJ) less sure. Its own record has more doubts.", "ωB97M-V": 0.62, "PBE0-D3(BJ)": 0.7, "r²SCAN-D4": 0.69, "B2GP-PLYP-D3(BJ)": 0.6, "CCSD(T)": 0.69}, {"member": "ZrMeCl", "note": "The singlet of ZrMeCl lies too close to its triplet to be sure of its spin. In the reference determinant of B2GP-PLYP-D3(BJ), ZrMeCl⁻ is a mixture of spins (⟨S²⟩ is 1.03, against 0.75 for a pure doublet), which makes B2GP-PLYP-D3(BJ) less sure.", "ωB97M-V": 1.1, "PBE0-D3(BJ)": 0.89, "r²SCAN-D4": 0.91, "B2GP-PLYP-D3(BJ)": 1.0, "CCSD(T)": 1.22}, {"member": "ZrMeCl2", "note": "The triplet of ZrMeCl2⁻ lies too close to its singlet to be sure of its spin.", "ωB97M-V": 1.09, "PBE0-D3(BJ)": 0.99, "r²SCAN-D4": 1.01, "B2GP-PLYP-D3(BJ)": 1.07, "CCSD(T)": 1.19}, {"member": "ZrMeCl3", "ωB97M-V": 1.27, "PBE0-D3(BJ)": 1.18, "r²SCAN-D4": 1.14, "B2GP-PLYP-D3(BJ)": 1.14, "CCSD(T)": 1.19}], "agreement": {"margin": 0.05, "all methods": {"on_each_member's_sign": {"agree": 4, "disagree": 0}, "on_each_pair's_order": {"agree": 3, "disagree": 0, "too_close_to_tell": 3}}, "PBE0-D3(BJ) against ωB97M-V": {"on_each_member's_sign": {"agree": 4, "disagree": 0}, "on_each_pair's_order": {"agree": 5, "disagree": 0, "too_close_to_tell": 1}, "mean_difference": -0.08, "mean_absolute_difference_as_percent_of_the_mean_size": 11.8, "mean_absolute_difference_in_changes_between_members_as_percent_of_their_mean_size": 44.9}, "r²SCAN-D4 against ωB97M-V": {"on_each_member's_sign": {"agree": 4, "disagree": 0}, "on_each_pair's_order": {"agree": 5, "disagree": 0, "too_close_to_tell": 1}, "mean_difference": -0.0825, "mean_absolute_difference_as_percent_of_the_mean_size": 11.5, "mean_absolute_difference_in_changes_between_members_as_percent_of_their_mean_size": 42.3}, "B2GP-PLYP-D3(BJ) against ωB97M-V": {"on_each_member's_sign": {"agree": 4, "disagree": 0}, "on_each_pair's_order": {"agree": 5, "disagree": 0, "too_close_to_tell": 1}, "mean_difference": -0.0675, "mean_absolute_difference_as_percent_of_the_mean_size": 6.6, "mean_absolute_difference_in_changes_between_members_as_percent_of_their_mean_size": 20.9}, "CCSD(T) against ωB97M-V": {"on_each_member's_sign": {"agree": 4, "disagree": 0}, "on_each_pair's_order": {"agree": 3, "disagree": 0, "too_close_to_tell": 3}, "mean_difference": 0.0525, "mean_absolute_difference_as_percent_of_the_mean_size": 9.1, "mean_absolute_difference_in_changes_between_members_as_percent_of_their_mean_size": 32.1}}}, {"quantity": "the peak of the total cross section for ionisation by electrons, in Å²", "methods_and_checks": ["The binary-encounter-Bethe (BEB) model, on PySCF's Hartree–Fock orbitals with its threshold moved to DFT's ionisation energy, or on G₀W₀'s levels from ωB97X-D3(BJ). Both have core potentials beyond Ne. On 1 measured peak cross section of a transition metal's compound, BEB on Hartree–Fock's levels is off by 0.30 Å² (2.0%), but that is too few to judge."], "members": [{"member": "ZrMe", "note": "The methods disagree on the spin of ZrMe: the quartet is lower in PBE0-D3(BJ) and r²SCAN-D4, by up to 0.15 eV. The relaxed ZrMe is taken as the doublet in every method. In the reference determinant of CCSD(T), ZrMe is a mixture of spins (⟨S²⟩ is 1.03, against 0.75 for a pure doublet), which makes CCSD(T) and B2GP-PLYP-D3(BJ) less sure.", "BEB on Hartree–Fock's levels": 9.65, "BEB on G₀W₀'s levels": 11.0}, {"member": "ZrMeCl", "note": "The singlet of ZrMeCl lies too close to its triplet to be sure of its spin.", "BEB on Hartree–Fock's levels": 12.0, "BEB on G₀W₀'s levels": 13.2}, {"member": "ZrMeCl2", "BEB on Hartree–Fock's levels": 13.6, "BEB on G₀W₀'s levels": 15.2}, {"member": "ZrMeCl3", "BEB on Hartree–Fock's levels": 15.5, "BEB on G₀W₀'s levels": 17.6}], "agreement": {"BEB on G₀W₀'s levels against BEB on Hartree–Fock's levels": {"on_each_member's_sign": {"agree": 4, "disagree": 0}, "on_each_pair's_order": {"agree": 6, "disagree": 0}, "mean_difference": 1.56, "mean_absolute_difference_as_percent_of_the_mean_size": 12.3, "mean_absolute_difference_in_changes_between_members_as_percent_of_their_mean_size": 15.4}}}, {"quantity": "the mean static electronic polarisability, in Å³", "methods_and_checks": ["ωB97M-V without its VV10 term, in PySCF, with all electrons in x2c-TZVPPall and diffuse functions. The polarisability is the electronic part alone, from the dipole in small static fields. The check that follows covers only the members that are marked as within it. On 16 measured polarisabilities (of hydrides, halides, three metallocenes and OsO4), ωB97M-V is off by a mean of 0.31 Å³ (3.6%), which passes the limit of 6% that was set beforehand, as do its trends."], "members": [{"member": "ZrMe", "note": "It has no value, since the dipole didn't change linearly with the field. The methods disagree on the spin of ZrMe: the quartet is lower in PBE0-D3(BJ) and r²SCAN-D4, by up to 0.15 eV. The relaxed ZrMe is taken as the doublet in every method. In the reference determinant of CCSD(T), ZrMe is a mixture of spins (⟨S²⟩ is 1.03, against 0.75 for a pure doublet), which makes CCSD(T) and B2GP-PLYP-D3(BJ) less sure."}, {"member": "ZrMeCl", "note": "The singlet of ZrMeCl lies too close to its triplet to be sure of its spin.", "ωB97M-V": 15.2}, {"member": "ZrMeCl2", "ωB97M-V": 13.2}, {"member": "ZrMeCl3", "ωB97M-V": 14.4}]}]}